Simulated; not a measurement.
{"formula": "RbGeCl2F", "space_group": "P2_1/m", "property": "band gap", "method": {"name": "HSE06, without phonons or spin–orbit coupling, but for the values that name the coupling", "program": "dft"}, "notes": ["HSE06's band edges were sought on its k-mesh, at points where the ground state's bands lie at or near their edges, and where its own levels pointed to a narrower gap. So a place that symmetry doesn't fix is usually taken from those bands, and is only rough.", "Coordinates of k are in the reciprocal axes of the conventional cell."], "values": {"band_gap_eV": 5.29, "gap_type": "direct", "valence_top_at": "near k = (0.5, 0.32, 0)", "conduction_bottom_at": "near k = (0.5, 0.32, 0)", "least_direct_gap_eV": 5.29, "band_gap_with_spin_orbit_eV": 5.28}, "structure": {"cell": {"a": 5.377, "b": 7.359, "c": 7.857, "beta": 110.48}, "sites": [["Rb", "2e", 0.1454, 0.25, 0.2987], ["Ge", "2e", 0.4938, 0.25, 0.9072], ["Cl", "4f", 0.349, 0.0154, 0.6904], ["F", "2e", 0.1877, 0.25, 0.9543]], "relaxed_in": "r²SCAN+rVV10", "starting_structure": "a calculated one, made by putting other elements into a structure from the Materials Project or the Crystallography Open Database and relaxing it with the learned potential PET-OMat"}, "ground_state": {"method": "r²SCAN+rVV10", "program": "dft", "energy_above_hull_meV_per_atom": 71, "band_gap_eV": 4.57, "magnetic_order": "none"}, "notes_on_the_results": {"notes": ["The gap with spin–orbit coupling is HSE06's, less the 0.01 eV that the coupling takes from the gap in r²SCAN on this structure."], "on_the_method": {"known_error": "In our tests on ten ionic halides to which it gave 4 to 6 eV, HSE06 was 1.1 to 2.6 eV narrower than the measured band gap."}}, "run_times": {"this_property": ["HSE06 single point with band energies (10 atoms, 20 k-points, bands at 13 k-points): 15 s on 16 vCPUs (AMD EPYC).", "r²SCAN single point, 2 runs (10 atoms): 9 s (45 k-points) and 21 s (144 k-points) on 4 vCPUs (Intel Xeon).", "r²SCAN single point with band energies (10 atoms, 45 k-points, bands at 88 k-points): 6 s on 16 vCPUs (Intel Xeon).", "r²SCAN single point with band energies, 2 runs (10 atoms, 45 k-points): 10 s (bands at 9 k-points) and 13 s (bands at 29 k-points) on 4 vCPUs (Intel Xeon).", "r²SCAN+SOC single point with band energies (10 atoms, 45 k-points, with a search for the band edges over many further k-points): 12 s on 16 vCPUs (Intel Xeon).", "Together these used 12 vCPU-minutes.", "Of these, the runs added for a study of the band edges with spin–orbit coupling (methods run: r²SCAN, r²SCAN+SOC) used 8.3 vCPU-minutes.", "A calculation may also rest on runs that weren't added for it."]}}